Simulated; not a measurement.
{"formula": "Ba3PtO5", "space_group": "P4/mbm", "property": "magnetic ordering temperature, exchange couplings and magnons", "method": {"name": "r²SCAN linear response, with a classical Monte Carlo", "program": "The DFT code and UppASD 6.0.2"}, "notes": ["These values belong to the calculated collinear order, which may well not be the real one, and another order would have others.", "The spins are turned slightly, with all the electrons free to relax, and the energy is mapped on E = −Σ J e·e over pairs of unit vectors, so a positive J favours parallel spins.", "The Curie–Weiss temperature is much rougher than an ordering temperature, and can have the wrong sign where couplings compete.", "A coupling's neighbours are the number of such pairs that an atom of its first site has, on average.", "An element's sites are numbered as they come in the structure.", "The values leave out spin–orbit coupling.", "The remaining notes are on the crystal's structure and ground state.", "Without a U, r²SCAN can turn an insulating oxide or halide with moments into a metal.", "The magnetic orders were compared without spin–orbit coupling, which is strong on Pt, and can change which is lowest.", "r²SCAN can give a metal moments that are too large, or that the real one lacks, and can choose the wrong order."], "caution": "Some of these results are doubtful; see the notes after them.", "values": {"curie_temperature_K": 109, "mean_field_temperature_K": 124, "curie_weiss_temperature_K": 124, "model_keeps_the_order": true, "magnon_bandwidth_meV": 44, "mean_spins_with_what_they_induce_μB": {"Pt": 2.0}, "chief_couplings": [{"pair": "Pt–Pt", "distance_Å": 5.09, "neighbours": 4, "J_meV": 2.75}, {"pair": "Pt–Pt", "distance_Å": 6.21, "neighbours": 2, "J_meV": 1.21}, {"pair": "Pt–Pt", "distance_Å": 7.2, "neighbours": 4, "J_meV": 0.66}, {"pair": "Pt–Pt", "distance_Å": 8.03, "neighbours": 8, "J_meV": 0.7}, {"pair": "Pt–Pt", "distance_Å": 9.51, "neighbours": 8, "J_meV": 0.83}, {"pair": "Pt–Pt", "distance_Å": 10.19, "neighbours": 2, "J_meV": 0.15}, {"pair": "Pt–Pt", "distance_Å": 10.19, "neighbours": 2, "J_meV": -0.06}, {"pair": "Pt–Pt", "distance_Å": 12.97, "neighbours": 16, "J_meV": 0.06}]}, "structure": {"cell": {"a": 7.204, "c": 6.206}, "sites": [["Ba", "2a", 0, 0, 0], ["Ba", "4h", 0.1741, 0.6741, 0.5], ["Pt", "2d", 0, 0.5, 0], ["O", "2b", 0, 0, 0.5], ["O", "8k", 0.3641, 0.8641, 0.2163]], "relaxed_in": "r²SCAN", "starting_structure": "a calculated one from the Alexandria database"}, "ground_state": {"method": "r²SCAN", "program": "dft", "energy_above_hull_meV_per_atom": 88, "magnetic_order": "ferromagnetic"}, "notes_on_the_results": {"notes": ["An oxide or a halide without a gap is often a false metal, whose couplings can be far from the real crystal's.", "In this calculation it is a metal. The moments on O1 (0.24 μB) and O2 (0.23 μB) count as induced, and not as spins. Induced moments are by Hirshfeld's partitioning.", "All of one atom's couplings add up to: Pt +32.0 meV. The model fades them out between 12 and 24 Å, and each sum is of the faded ones, though the chief couplings are given whole.", "In the model this order is stable against every small turn, so no spiral, canting or other order lies lower.", "The magnons are from linear spin-wave theory without anisotropy, and the stiffness D of ħω = Dq² is 354 meV Å². That is an exchange stiffness A of 1.8 pJ/m. But the long waves depend too much on distant couplings for that to be given as a value. The higher magnons would be broadened by the electrons' spin flips.", "The response is on a k-mesh of 288 points, with a smearing of 0.1 eV.", "A metal's distant couplings converge slowly. In our test on 142 metals of up to 16 atoms, by the force theorem, a k-mesh 1.5 times as fine, with the couplings faded out by 36 Å, changed the mean-field temperature by a median 1%. It changed those stiffnesses and magnon speeds that we would give as values by a median 3%, and one in ten by over 14%, and it reversed the order's stability against small turns in 9 of the metals.", "The remaining notes are on the crystal's structure and ground state.", "Spin–orbit coupling takes the ground state's density of states at the Fermi level from 0.74 to 0.54 per eV per atom. So large a change may come from a sharp peak, and is then unreliable."]}, "run_times": {"this_property": ["r²SCAN single point (18 atoms, 48 k-points, spin-polarised, light settings): 17 s on 4 vCPUs (AMD EPYC).", "r²SCAN single point with exchange couplings (18 atoms, 288 k-points, spin-polarised): 6.5 min on 8 vCPUs (Intel Xeon).", "UppASD, classical Heisenberg Monte Carlo temperature scan with the model's ground state and spin waves (2 spins and 354 couplings per cell, supercells of some thousands of spins): 5.7 min on 2 vCPUs (AMD EPYC).", "Together these used 65 vCPU-minutes."]}}